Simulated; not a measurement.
{"formula": "MgTiN2", "space_group": "R-3m", "property": "point defect", "of": {"defect": "N vacancy"}, "method": {"name": "r²SCAN supercell at one k-point, searched from several starting structures in PBEsol, corrected for its size, and set against HSE06's band edges", "program": "VASP 6.6.1, with our DFT code for the band edges and the permittivity, and pydefect 0.10.1 for the correction", "known_error": "Seven anion vacancies' levels were 0.6 eV from measured ones on average; formation energies were 0.5 eV off for Schottky and Frenkel pairs, nearly all in halides, and a like calculation of neutral oxygen vacancies was 0.8 eV off."}, "caution": "Some of these results are doubtful; see the notes after them.", "values": {"host_band_gap_eV": 1.29, "stable_charges": [3, 2, 1], "further_charges_may_be_stable": true, "transition_levels": [{"charges": "+3/+2", "above_valence_band_eV": 0.8, "below_conduction_band_eV": 0.49}, {"charges": "+2/+1", "above_valence_band_eV": null, "below_conduction_band_eV": null}], "formation_energy_with_fermi_level_at_valence_band_top_eV": {"+3": -2.62, "+2": -1.82, "+1": null}, "formation_energy_with_fermi_level_in_mid_gap_eV": -0.69, "growth_for_these_energies": {"favours_the_defect": "most", "chemical_potentials_from_elements_at_0_K_eV": {"N": -2.31}, "in_equilibrium_with": ["elemental Mg", "solid MgTi₃N₄ from Alexandria"]}, "opposite_growth": {"chemical_potentials_from_elements_at_0_K_eV": {"N": -1.03}, "in_equilibrium_with": ["N₂ gas at 1000 K and 1 bar"], "adds_to_formation_energy_eV": 1.28}, "unpaired_electrons": {"+3": 0, "+2": 1}, "capture_of_a_carrier": {"charge_before": 2, "captures": "hole", "zero_phonon_line_eV": 0.8, "relaxation_energy_eV": 0.46, "mean_phonon_energy_meV": 60, "huang_rhys_factor": 7.8, "classical_barrier_to_nonradiative_capture_eV": 0.06, "emission_peak_if_radiative_eV": null, "emission_width_at_300_K_eV": null}}, "structure": {"cell": {"a": 3.01, "c": 14.938}, "sites": [["Mg", "3a", 0, 0, 0], ["Ti", "3b", 0, 0, 0.5], ["N", "6c", 0, 0, 0.2431]], "relaxed_in": "r²SCAN", "starting_structure": "a calculated one from the Materials Project"}, "ground_state": {"method": "r²SCAN", "program": "our DFT code", "energy_above_hull_meV_per_atom": 0, "magnetic_order": "none"}, "notes_on_the_results": {"notes": ["By its imaginary polar vibration the perfect crystal would distort at 0 K, and these numbers are for the undistorted form.", "Charges from +3 to +1 were calculated, in a supercell of 80 atoms whose images lie 10.0 Å apart. There, at one mean-value k-point, away from Γ, VASP relaxed five defect structures with PBEsol, and then, with r²SCAN, the best at each charge that the defect held. A relaxation stops, often at its first step in the second functional, once it is predicted to gain under 4 meV more in the first or 8 meV in the second, and that gain is counted. One that runs out of steps may have up to 50 meV left. The size correction (after Kumagai and Oba) uses a static permittivity taken as 22 to over 200 by axis. In our DFT code's perturbation theory with r²SCAN a polar vibration is imaginary, at 51i cm⁻¹, so the crystal has no static permittivity of its own, and that vibration is taken as real and very soft.", "Aligned by the mean electrostatic potential, HSE06's valence-band top lies 0.41 eV below r²SCAN's, and its conduction-band bottom 0.26 eV above r²SCAN's, whose gap is 0.62 eV with the supercell's settings. Unless it is said below, a deep level stays put while those edges move, so its depth changes by that edge's shift.", "The level (+2/+1) isn't given: a further electron may well be held like the one before it, but this method can't show how deeply. It isn't known whether the defect can turn negative.", "At a charge of +3, its 3 nearest Ti (at first 2.08 Å away) move about 0.25 Å outwards, and its 3 nearest Mg (at first 2.20 Å away) move about 0.15 Å outwards. At a charge of +2, with one unpaired electron and 33% of the atoms' spin on three Ti, its 3 nearest Ti (at first 2.08 Å away) move about 0.2 Å outwards, and its 3 nearest Mg (at first 2.20 Å away) move about 0.1 Å outwards.", "At a charge of +2 the defect can capture a hole from the valence-band top, which frees 0.80 eV. The atoms then move, by 1.2 amu^½ Å in mass-weighted distance, and give 0.46 eV to phonons, so the emission peaks at 0.34 eV. Of that relaxation, 0.18 eV is the correction for the cell's size, mostly for the ions' polarisation beyond it. The motion and its forces are only those within the cell. By the forces that set off that motion, the phonons' mean energy is 60 meV, and so the Huang–Rhys factor is 7.8. That makes the band 0.39 eV wide at half its height in the cold, and 0.43 eV at 300 K. The two states' parabolas cross 0.06 eV up, which is the classical barrier to capture without light. Any error in HSE06's gap passes into these energies. Stiff modes rule the phonons' mean energy, so the Huang–Rhys factor is a lower bound. By these energies so much of what the capture frees goes to phonons that it would hardly give light, so its peak and width are only for information. In our tests in GaN, this method's emission peaks were 0.15 to 0.9 eV too low.", "These further numbers aren't settled. By r²SCAN's own states, at +3, +2 and +1, (+2/+1) lies 0.50 eV inside the conduction band. A carrier in a wide orbital is counted from its band edge there, and moves with it from r²SCAN to HSE06. The energy of so spread an electron depends on the cell. At its one k-point, the perfect crystal's lowest empty level lies 0.45 eV above the conduction-band bottom.", "Whether a charge more negative than +1 is stable isn't known, since that turns on an energy that this method can't give.", "These numbers aren't settled, and are only for information. With the Fermi level at the valence-band top, the formation energy came out at −0.54 eV or less at a charge of +1 and 0.75 eV or less at 0. A bound isn't a run's energy, but that of the next charge with a weakly bound carrier added.", "N₂ is taken as no richer than at 1000 K and 1 bar, and all else is at 0 K. With the Fermi level less than 0.91 eV above the valence-band top its energy is below zero, so it would form until it had pushed the Fermi level back.", "The remaining notes are on the crystal's structure and ground state.", "Learned potentials relaxed some other structures of this formula and put them higher, and DFT didn't calculate them, so one may still be lower.", "At its size, the gap in r²SCAN is typically 20 to 40% too narrow, by our tests, and can be under half the real one."]}, "run_times": {"this_property": ["Our DFT code, r²SCAN single point (4 atoms, 256 k-points): 5 s on 4 vCPUs (AMD EPYC).", "Our DFT code, HSE06 single point (4 atoms, 392 k-points): 10 s on 16 vCPUs (AMD EPYC).", "Our DFT code, r²SCAN single point with band energies (4 atoms, 500 k-points, bands at 4 k-points): 4 s on 4 vCPUs (AMD EPYC).", "Our DFT code, r²SCAN DFPT Γ-point phonons, permittivity and Born charges with their ground state (4 atoms, 392 k-points, further k-points of its own for the field's response): 20 s on 4 vCPUs (AMD EPYC).", "pydefect, finite-size charge corrections, 10 runs: 2 to 3 s each on 4 vCPUs, summing to 25 s.", "Its runs, timed or not, include those on the perfect crystal, and any on an element, but not those behind its hull of competing phases."]}}